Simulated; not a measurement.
{"formula": "MgAg2Cd", "space_group": "Fm-3m", "property": "Seebeck coefficient against doping and temperature", "of": {"carriers": "holes"}, "method": {"name": "Boltzmann equation at a constant relaxation time, on r²SCAN's bands with spin–orbit coupling", "program": "The DFT code and BoltzTraP2 26.3.1", "known_error": "In our tests on six undoped semimetals at 300 K, it had the wrong sign in four, and missed the measured coefficients by 9 to 177 μV/K. In later tests with the DFT code on ScAs and WSi₂, whose bands overlap by over 1 eV, it had the right signs, and missed their small coefficients by up to 7 μV/K. Our only test on a doped crystal whose bands overlap by over 0.1 eV in r²SCAN was Cu₃SbSe₄, which is really a semiconductor, and there it missed measured coefficients by up to 340 μV/K."}, "notes": ["Each mass is that of one parabolic band with as many holes and the same conductivity or Seebeck coefficient. Those are of the holes alone, and count the undoped crystal's own among them. The Seebeck mass is null where no such band was found.", "While one sign of carrier conducts, the coefficient depends on how the relaxation time changes with energy, and not on its length. The second set of values has scattering in proportion to the density of states, which in doped crystals missed measurements by more, nearly always falling short, and sometimes had the wrong sign. Among undoped semimetals it had the measured sign in CoSi, NbP, NbAs, TaAs and ScAs, but on r²SCAN's bands not in Fe₂VAl.", "Doping only moves the Fermi level in the static crystal's bands, which is crude at 10²¹ per cm³. Phonon drag and polarons are left out, and whether the crystal can be so doped or so heated isn't calculated."], "caution": "Some of these results are doubtful; see the notes after them.", "structure": {"cell": {"a": 6.64}, "sites": [["Mg", "4a", 0, 0, 0], ["Ag", "8c", 0.25, 0.25, 0.25], ["Cd", "4b", 0.5, 0.5, 0.5]], "relaxed_in": "r²SCAN", "starting_structure": "a measured one from the Crystallography Open Database"}, "values": {"seebeck_coefficient_microvolt_per_K": null}, "ground_state": {"method": "r²SCAN", "program": "dft", "energy_above_hull_meV_per_atom": 0, "magnetic_order": "none"}, "notes_on_the_results": {"notes": ["The interpolation misses further points by about 20 meV, which is more than our check allows. So the figures are only a guide, and aren't counted as this crystal's values.", "The undoped crystal's own electrons and holes change the coefficient by 10 μV/K or more up to 10²¹ per cm³ at 300 K, up to 10²¹ at 600 K and up to 10²¹ at 900 K, and the second set's often at heavier doping and lower temperature too. Those values hang on the overlap, and on giving electrons and holes the same relaxation time. r²SCAN can close a real gap.", "The bands have an overlap of 6.00 eV, against an overlap of 5.91 eV without spin–orbit coupling. A narrow gap or an overlap can change much with the method, and these results with it.", "Within 0.3 eV of their top, the valence bands have maxima at Γ (one valley).", "BoltzTraP2 interpolated the bands from 652 k-points that symmetry leaves distinct, and misses further points in and around the overlap by about 20 meV.", "If the real crystal has a gap, even HSE06 may leave it too narrow or closed, since the structure was relaxed without one, which can move the bonds that set it.", "The undoped values hang on the overlap, and the coefficient above all on the assumption that electrons and holes have the same relaxation time. At 300, 600 and 900 K the two sets disagree even in its sign, so the bands alone don't settle it.", "The highest power factor is sought among the dopings of 10¹⁷ to 10²¹ per cm³ that give the coefficient the carriers' own sign, and leave the Fermi level within 0.5 eV of the overlap. At 600 and 900 K it is still rising at one of those limits. At 300, 600 and 900 K its coefficient is under 100 μV/K in size, so the carriers' own conduction of heat would leave a poor thermoelectric.", "The remaining notes are on the crystal's structure and ground state.", "Learned potentials relaxed some other structures of this formula and put them higher, and DFT didn't calculate them, so one may still be lower."]}, "run_times": {"this_property": ["r²SCAN+SOC single point with band energies (4 atoms, 9×9×9 k-mesh, bands at 29 k-points): 18 s on 4 vCPUs (Intel Xeon).", "r²SCAN+SOC single point with band energies, 3 runs (4 atoms, 9×9×9 k-mesh): from 8 s (bands at 136 k-points) to 15 s (bands at 253 k-points) on 16 vCPUs, summing to 32 s.", "BoltzTraP2, band interpolation and Boltzmann transport (4 atoms, 8 bands, 652 irreducible k-points): 37 s on 4 vCPUs (AMD EPYC).", "BoltzTraP2, band interpolation and search for valleys (4 atoms, 8 bands, 652 irreducible k-points): 34 s on 4 vCPUs (AMD EPYC).", "Together these used 14 vCPU-minutes."]}}